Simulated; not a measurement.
{"formula": "Ba3AgAs4", "space_group": "Immm", "property": "optical response and colour of a metal", "method": {"name": "r²SCAN+rVV10", "program": "dft", "known_error": "In our tests on 21 metals, its reflectance near 633 nm missed the measured one by 4 percentage points in the median, but by 19 to 28 in copper, TiN and AuAl₂, and in an earlier test by 38 in VN."}, "notes": ["The spectrum is that of independent particles, without local fields or spin–orbit coupling. The free electrons' damping isn't calculated, but taken as 0.1 eV. The transitions between bands are smeared by 0.1 eV, and their lifetimes, which would smooth peaks and dips, are left out.", "A reflectance is a flat surface's at normal incidence, and the colour is that of its mirror reflection in daylight. They and ε are means over polarisations. The film is free-standing and has that mean ε, and the sunlight is AM1.5G. The sphere is far smaller than the wavelength, and a value for a range is a mean over photon energy. The dip is the lowest clear local minimum from 390 to 750 nm, and its place is only rough.", "The lowest plasmon is taken as the first energy at which ε₁ rises through zero with an ε₂ under 2, or under 5 if that zero is sharp. The strongest peak of energy loss can lie far higher. Over 8 eV ε₁ often grazes zero, so the plasmon can be many eV wide, and another zero could have counted. Its energy hasn't been tested against measurement."], "caution": "Some of these results are doubtful; see the notes after them.", "structure": {"cell": {"a": 4.995, "b": 5.986, "c": 16.822}, "sites": [["Ba", "2a", 0, 0, 0], ["Ba", "4j", 0.5, 0, 0.3083], ["Ag", "2c", 0.5, 0.5, 0], ["As", "8l", 0, 0.2957, 0.38]], "relaxed_in": "r²SCAN+rVV10", "starting_structure": "a calculated one from the Alexandria database"}, "values": {"unscreened_plasma_energy_of_free_electrons_eV": 1.76, "least_unscreened_plasma_energy_over_polarisations_eV": 0.6, "polarisation_of_plasmon_and_onset": "along b", "lowest_plasmon_eV": 10.12, "interband_onset_eV": null, "reflectance_percent": {"450 nm": 32, "550 nm": 29, "633 nm": 37, "650 nm": 38}, "permittivity_at_633_nm": {"ε1": 5.0, "ε2": 10}, "dip_in_reflectance": {"wavelength_nm": 530, "reflectance_percent": 27}, "interband_ε2": {"0.5 eV": 5.8, "0.75 eV": 4.6, "1 eV": 4.6, "1.25 eV": 6.4, "1.5 eV": 6.9, "2 eV": 9.2, "3 eV": 8.1, "5 eV": 6.7}, "colour_CIELAB": {"L*": 63, "a*": 8, "b*": 0, "C*": 8}, "sunlight_absorbed_by_an_opaque_piece_percent": 67, "daylight_through_a_10_nm_film_percent": 54, "width_of_hyperbolic_range_eV": 0.25, "absorption_of_a_small_sphere_in_water_um2_per_um3": {"400 to 700 nm": 11, "700 to 1350 nm": 3.6}, "mean_interband_ε2_from_800_to_2500_nm": 5.5}, "ground_state": {"method": "r²SCAN+rVV10", "program": "dft", "energy_above_hull_meV_per_atom": 105, "magnetic_order": "none"}, "notes_on_the_results": {"notes": ["The free electrons' plasma energy is 1.76 eV (0.7 along a, 2.9 along b and 0.6 along c). The plasmon is given for light polarised along b, where the crystal conducts best. That polarisation's ε₁ first rises through zero at 0.76 eV, but with an ε₂ of 7.1 that is too damped to count as a plasmon. The lowest zero that is sharp, or has little loss, is the plasmon at 10.12 eV.", "Up to 8 eV, the mean ε₂ of the transitions between bands has local peaks of 6.1 at 0.5 eV, 11 at 1.9 eV and 11 at 3.4 eV. For light polarised along b, the ε₂ of the transitions between bands is already over 1 at 0.3 eV, the lowest energy that is looked at, so no onset is given. A clear window, in which it stays under 1 just above the plasmon, is looked for only where the plasmon lies under 5 eV.", "At 633 nm, by axis, ε is 7.3 + 1.3i along a, 2.8 + 11i along b and 4.8 + 18i along c. Depending on the polarisation, it reflects 22% along a, 40% along b and 49% along c, a contrast of 27 points.", "Between 0.5 and 5 eV, a small sphere of it in water absorbs with its most prominent peak at 2.24 eV, where its cross-section for each volume is 15 μm² per μm³ and ε is −0.20 + 6.3i for the polarisation that absorbs most. By 5 eV that cross-section has risen further, to 69. The sphere's plasmon needs ε₁ near −3.5 and a small ε₂.", "From 0.3 eV, the lowest energy that is looked at, to 0.55 eV the crystal is hyperbolic: ε₁ is negative for one polarisation and positive for another, and in both larger in size than ε₂. The loss matters least at 0.30 eV, where ε is 9.0 + 5.4i along a, −59 + 35i along b and 11 + 1.6i along c. Its upper end is set by the negative ε₁, and just beyond it ε is −12 + 12i along b.", "Its free electrons move almost only along one direction. Such a metal often opens a gap by a Peierls distortion, which needs a larger cell or less symmetry than the relaxation allows."]}, "run_times": {"this_property": ["r²SCAN+rVV10 single point with independent-particle optics (8 atoms, 240 k-points, 120-point k-mesh for the optics, 138 bands, k·p interpolation between the k-points): 1.9 min on 4 vCPUs (Intel Xeon)."]}}